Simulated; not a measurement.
{"film": "Ni2Al3", "face": "Ni₂Al₃(10-11)", "precursor": "NiCl2", "co_reactants": ["Al(CH3CH(CH2)CH3)3"], "abbreviations": {"CH3CH(CH2)CH3": "isobutyl, C4H9"}, "about": "A calculated cycle of thermal atomic layer deposition (ALD), in growth on one face of the film itself, so it says nothing of nucleation on another material. Its values are calculated, and use a measurement only where they say so. The precursor and the process may never have been tried, and volatility wasn't calculated. * marks an adsorbed species, (g) a gas and (s) a solid. Formulas show which atoms are joined, and no multiple bonds.", "caveat": "In rev-vdW-DF2's tests of this slab with Cl, CO and an adatom, a finer k-mesh than the energies' moved an energy of adsorption by up to 0.01 eV (0.9%), a wider cell (where the site was the same) by 0.01 eV (0.9%), and more held layers by 0.04 eV (2.9%), where the percentages are of those energies' mean size.", "series": ["Thermal ALD on Ni₂Al₃(10-11) with Al(CH3CH(CH2)CH3)3, in which the metal's precursor changes", "Thermal ALD on Ni₂Al₃(10-11) from NiCl2, in which the co-reactant changes", "Thermal ALD from NiCl2 and Al(CH3CH(CH2)CH3)3, in which the film or its face changes"], "conditions": "NiCl2 at 10 Pa for 2 s, then Al(CH3CH(CH2)CH3)3 at 100 Pa for 10 s, each followed by 5 s in vacuum. Single NiCl2 units are in equilibrium with larger molecules, which are taken to land as such units with no barrier.", "method": {"slab": "The slab was cut from the crystal at rev-vdW-DF2's lattice (a = 4.023, c = 4.895 Å), and is 8.5 Å thick, with its lowest 56% of atoms held and Al outermost. In rev-vdW-DF2 it had the lowest surface energy of 27 endings of 9 low-index faces that aren't polar, each in its smallest cell, at chemical potentials midway between those of the film's equilibria with its two neighbouring solids.", "dft": "Plane-wave PAW DFT in our DFT code. Each adsorbed fragment and each step was calculated alone on a slab about 11 to 14 Å wide. Learned potentials proposed poses and paths, and rev-vdW-DF2 gave the structures and the adsorbates' harmonic vibrations. r²SCAN+rVV10, optB88-vdW and RPBE are single points on those. optB88-vdW is close kin to rev-vdW-DF2, so their agreement shows little. RPBE has no dispersion, and can leave a molecule unbound on those structures, which acts as a false barrier to its landing, so its kinetics means little for bulky precursors.", "network": "The steps were listed by rule: the loss of each ligand, the scissions of small fragments, chosen transfers of H and of ligands, and the ways to volatile products. A step outside that list may be faster. A metal complex or silane that any of our cycles doses is taken only in the pose in which it lands, even where a step makes it on the face. Some have a form that is lower by 0.2 to about 2 eV, so such a step can be far too slow. A larger ligand breaks down only by the one or two routes that a rough search with the learned potential PET-MAD found easiest, and takes H in one order. That choice matters: for one Ru precursor, adding other cycles' carbon fragments cut the growth 7 to 600 times, and the precursor's own deposition thousands of times. The co-reactant by itself runs on all this cycle's steps, which depend on the precursor's ligands, so its own deposit, and whether growth counts as self-limited, can differ greatly between cycles on one face.", "rates": "Harmonic transition-state theory, on the adsorbates' own modes less a saddle's lowest, with those under 50 cm⁻¹ raised to that, and ideal gases with their full entropy. There's no tunnelling, and equivalent paths count once. Diffusion and a molecule's landing in its adsorbed state are assumed to have no barrier. An atom joins or leaves a solid, with no barrier, as a bare adatom. On a flat face a lone one usually lies well above the solid, so the last ligand may leave more easily at a real step or island. A metal atom can also do so with one of the face's O, as at a kink, and in a further run with one halogen. Either can give etching, which may or may not be real. Where DFT's layers of a compound film's own elements, or of Al or Zn, gather into islands, atoms also pass straight between those and the solids, which can speed etching as well as growth, though a step's values are a lone adatom's. Other atoms first have to leave theirs.", "simulation": "Our own mean-field rate equations, with 15 sites a nm² and nothing fitted to measurements, ran from the clean face for up to 100 cycles. Residues can go on building up for thousands, so even a growth that isn't marked as still changing may later fall, or stop. By-products never return, one with a metal, Si or B but no C or H leaves no faster than its vapour pressure in that functional allows (where it isn't also a reactant, and the calculated solids and 100 Pa of O2 can make it up; RPBE's is often many powers of ten above the others', and can give false etching), and the face keeps its structure. In a cycle, residues stay on top and block the face, and a solid that their chemical potentials favour is only noted. The precursor was also run by itself, on the steps that all its cycles on this face share, and once more with its metal's carbides, nitrides, oxides and phosphides free to grow and one atomic layer of the film within reach. Any carbon of its own can also become graphite, with no barrier, in a third such run, and in no other. In those three its own O, and its N except on a nitride, are crowded as its other fragments are. No other solid has a surface of its own, so the model can miss the growth of an oxide that ends a real window. The cycles ended sooner only where they repeated exactly, or were very slow to integrate. Any others are marked as still changing if their deposit varied by over 5% plus 0.005 atoms a nm² in the last 30, unless they swing. A swing's mean can depend on the time steps. The metal and each calculated compound of the film's two elements can grow, with no barrier to nucleation or to mixing, though a bare metal atom reaches a compound only through its pure solid, and one atomic layer of the earlier film can react in each cycle, or in the whole of a reactant's run by itself. Many windows rest on that depth. Bare foreign adatoms that are under 1e-20 a site name no solid, unless the face also holds islands of them, or bare carbon chains.", "crowding": "A fragment's binding weakens as in DFT's layers of it, or of one with the same two or more atoms other than H, and steeply beyond the densest, which a small cell can make too sharp for a large ligand. Any other, and NH3, is raised by the layer's spreading pressure times its van der Waals footprint, and if it's volatile by at most its binding. Any attraction in DFT's layers is left out, unless single atoms gather into islands. A gas with a calculated vapour pressure counts as volatile above 1e-4 Pa, a sharp switch that can itself start or stop the growth. Only this cycle's own layers lend their curves, so another cycle on this face may crowd the same fragment differently. A molecule that may lie on top of the layer takes almost no room, so one that evaporates slowly can pile up past a layer. A metal complex's saddle is raised as its reactants are, and any other by the mean of its two sides. There are no hydrogen bonds between unlike species, so NH3 and H2O are hindered too much. In 5678 of our rev-vdW-DF2 calculations of a fragment or a saddle in a layer of another, made after this rule was chosen, the mean rise was 0.52 eV, and 0.80 eV by this rule, whose mean error was 0.50 eV (77% of the rises' mean size). 40% of those layers were of O, CO, Cl or F, and 75% on pure metals. A full layer can jam, since a step's products need their whole size in it, which can give a false lack of growth. Growth can be very sensitive to those sizes: making one residue 7% smaller cut one cycle's a hundredfold, and giving fragments that differ only in H their own sizes, in place of one, moved some onsets by over 200 K, in several functionals alike. The model also assumes that H crowds only H, that bare metal atoms crowd only each other, that a co-reactant's own O, N, halogen, Si, B, Al or Zn species crowd only each other (but for O beside a halide or oxide precursor), and that all the rest crowd each other. In DFT's layers those groups do crowd each other. The assumption stands in for a real layer's defects and for reactions on top of it, so the groups' amounts can add up to more than a real face holds. One further run has a single group. Where a layer was calculated in two cells, and its lone fragment binds more strongly in the wider one than in the narrower, that gain is left out, as is any smaller repulsion."}, "checks_against_measurements": ["This model missed our pass mark against published processes (70% of each outcome right, and temperatures within 50 K, better than guessing their median and 75% in order). So did an earlier version, whose cases guided its changes. It ran at its own doses, on flat faces, and is fitted to no case, but wasn't built blind to any. Growth counted, self-limited or not, at any temperature that the paper tried, unless one foreign solid stayed favoured. The figures are rev-vdW-DF2's. Its new cases are too few for a pass. Of 6 processes that grew the metal, it grew it in 3, but all of those are just old cases with one more dose. In 6 that grew an oxide or a nitride, it grew no metal, but nothing else either. For 7 precursors, its temperatures of decomposition were a mean 219 K from the published ones (42% of the absolute temperature; +162 K with its sign), or 120 K (23%; +40 K) if their carbon can become graphite, against 85 K for guessing their median. Many of the published ones are only upper bounds, and one is disputed. On the old cases, which are no test of the changes, it grew the metal in 19 of the 24 that did (RPBE in 4, and rev-vdW-DF2 in 2 if every adsorbate crowds every other), and wrongly in 3 of the 11 that didn't. It was off by 78 K (16%; +58 K) in 18 lowest reported temperatures of growth, against 47 K for guessing, and by 267 K (50%; +255 K) in 8 of decomposition, or 126 K (24%; +37 K) with graphite, against 86 K. Temperatures outside 50 to 650 °C count as those ends, and without graphite 9 of the 15 precursors didn't decompose below 650 °C. Most of the processes that grew the metal burn the ligands of Ru, Rh or Ir, and none confirms the model's growth from a chloride, or of a silicide or an aluminide.", "The model also missed our pass mark on published processes for Co, Cu, Ni, Pt, W and four nitrides, with no silicide or aluminide among them. They were listed beforehand, but the model was then changed after runs on closely related cycles, and a few weren't calculated. In rev-vdW-DF2 it grew the metal in 13 of 15 that did (7 if every adsorbate crowds every other, and 4 in RPBE), though two of those were only a Cu precursor's own decomposition. The count stayed at 13 until more of nitrogen's steps were added, which made it 14, but that came after these results had been seen, so the gain is no test. It grew the metal in just 2 of 12 more that had been set aside as poorer tests. It grew a conducting nitride in 2 of 10 that did, and only from 450 °C. Of 28 that gave an oxide, another nitride or nothing, it wrongly grew the conductor in 11 (4 with that crowding), and nothing in 14. With O₂ or O₃ as the only co-reactant, all 12 processes of Co, Cu, Ni and W really gave oxides, but it gave the metal in 7. It was off by a mean 122 K (23% of the absolute temperature; +89 K with its sign) in 11 lowest reported temperatures of growth, most of all on the nitrides, against 79 K for guessing their median. In 11 temperatures of decomposition, many only bounds and none on Cu or Ni, it was off by 264 K (51%; +264 K), or 135 K (26%; +84 K) with graphite, against 66 K. Those figures count as 650 °C the 2 that didn't grow below that, and the 7 that didn't decompose (1 with graphite).", "Against the tabulated enthalpies of 26 whole reactions of 12 precursors (halides, carbonyls and RuO₄), for each molecule of precursor, the mean absolute error was 1.57 eV (47% of the mean size) in rev-vdW-DF2, 1.59 (47%) in r²SCAN+rVV10, 1.94 (57%) in optB88-vdW and 1.76 (52%) in RPBE. Every one was too far uphill in every method, so the methods' spread doesn't show this error. VASP repeated three of them in all but RPBE, and was a further 0.05 to 0.36 eV uphill (2% to 13% of the error). In rev-vdW-DF2, 93 differences between them of over 0.3 eV (5.1 on average) were 15% off, and 95% had the right sign. So rev-vdW-DF2 missed our pass mark (0.5 eV and 15%). For 3 that burn two precursors' ligands, the mean absolute error was 5.53 eV (8.9% of the mean size) in rev-vdW-DF2, 4.46 (7.1%) in r²SCAN+rVV10, 5.67 (9.1%) in optB88-vdW and 4.88 (7.8%) in RPBE. So rev-vdW-DF2 missed our pass mark (the same).", "Against 15 barriers of small molecules on Ru, Rh, Ir and NiAl, derived from measurements (three are those of functionals that match molecular beams, one of them RPBE), the mean absolute error was 0.41 eV (46% of the mean size) in rev-vdW-DF2, 0.50 (55%) in r²SCAN+rVV10, 0.35 (39%) in optB88-vdW and 0.16 (18%) in RPBE. On average rev-vdW-DF2 put the 7 from the gas 0.56 eV (77%) too low, the 5 splittings on the surface 0.29 eV (31%) too low and the 3 recombinations 0.28 eV (22%) too high. In rev-vdW-DF2, 29 differences between them of over 0.2 eV (0.87 on average) were 58% off, and 86% had the right sign. So rev-vdW-DF2 missed our pass mark (0.2 eV and 25%, with differences under 50% off and 85% right in sign). RPBE met it. Trends between faces are barely tested. No measured case had a halogen, a precursor or a large ligand, or was on Mo or a silicide.", "Against 9 binding energies of H, O and small molecules on Ru, Rh and Ir, derived from measurements, the mean absolute error was 0.33 eV (29% of the mean size) in rev-vdW-DF2, 0.49 (43%) in r²SCAN+rVV10, 0.33 (29%) in optB88-vdW and 0.29 (25%) in RPBE. In rev-vdW-DF2, all of them were too strong. RPBE's error is mostly that of NH₃ and two alkanes, which it binds too weakly or not at all. In rev-vdW-DF2, 7 differences between them of over 0.2 eV (0.61 on average) were 25% off, and 100% had the right sign. So rev-vdW-DF2 missed our pass mark (0.2 eV and 25%, with differences under 50% off and 85% right in sign). Trends between faces are barely tested. No measured case had a halogen, a precursor or a large ligand, or was on Mo or a compound."], "this_network": {"fragments": 52, "steps": {"with a saddle": 69, "with no saddle on their lowest proposed path": 1, "with an estimated top": 4, "dropped, since a fragment of theirs falls apart by itself": 1}, "layers": 11}, "how_steps_are_given": "Each functional's list is the reaction energy and the barrier (electronic, in eV), and log10 of the rate constant per second at 200, 300 and 400 °C. All are for the bare face, and count from reactants that lie apart, so crowding changes them. A rate is the constant times each reactant's coverage, and a landing's is for one site at its dose's pressure. The bonds and the prefactor are rev-vdW-DF2's, and the prefactor goes with the electronic barrier at 300 °C. The lists of fastest steps rank only scissions, chosen transfers and desorption, and not additions or most other reverse steps, which may be faster.", "cycle": {"simulation": "rev-vdW-DF2's at 150 °C", "outcome": "the cycles deposit an excess of the co-reactant's metal, off the film's composition, with solid Al4C3 favoured; a dose converts or removes nearly all of the main solid within reach, so the amounts may depend on that assumed depth; the co-reactant by itself, from the clean face, goes on depositing its own metal", "its last cycle's balance for each Ni atom, to two figures, without traces but with side reactions, which an endless supply of gas can make huge": "120 Al(CH3CH(CH2)CH3)3(g) + 0.48 [NiCl2]2(g) → NiAl3(s) + 120 Al(s) + 0.73 Al(CH3CH(CH2)CH3)2Cl(g) + 0.42 AlCl3(g) + 360 CH3C(CH2)CH3(g) + 180 H2(g)", "doubt": "For its gases to leave at 150 °C, the model's crowding has to weaken their binding: AlCl3's by at least 1.0 eV. On a real face they may stay, or react in another way.", "route": "One closed route along that cycle's net flows, for one unit of NiAl3. Others run beside it, so its net reaction needn't be the balance.", "net": {"reaction": "11/3 Al(CH3CH(CH2)CH3)3(g) + 1/2 [NiCl2]2(g) → NiAl3(s) + 2/3 AlCl3(g) + 11 CH3C(CH2)CH3(g) + 11/2 H2(g)", "electronic energy, and free energy at 200, 300 and 400 °C with each gas at 1 bar, in eV": {"rev-vdW-DF2": [3.05, -7.43, -9.28, -11.14], "r²SCAN+rVV10": [4.34, -6.14, -7.99, -9.85], "optB88-vdW": [3.51, -6.98, -8.83, -10.69], "RPBE": [0.91, -9.57, -11.43, -13.28]}, "agreement": "The functionals agree on the sign at 300 °C, where they differ by up to 3.44 eV, or 37% of its mean size.", "by_other_methods": {"about": "Enthalpy at 298 K, partly from measurement. The gases and the solid's free atoms are in each method, in Gaussians, with rev-vdW-DF2's vibrations. The atoms condense by their elements' measured enthalpies of sublimation (CRC Handbook, 2000), and a compound forms from its elements in rev-vdW-DF2. It has no spin–orbit coupling, whose lowering of a heavy atom would put deposition further downhill. No rate or simulation uses it. Against the tabulated enthalpies of 12 reductions of gaseous halides and oxides by H₂, the mean absolute error was 0.46 eV (20% of the mean size) in ωB97M-V, 0.55 (23%) in ωB97M(2) and 0.35 (15%) in CCSD(T). So ωB97M-V missed our pass mark (0.5 eV and 15%). On the 26 reactions by which the slabs' methods were checked, the mean absolute error was 0.72 eV (21% of the mean size) in ωB97M-V, 0.85 (25%) in ωB97M(2) and 0.32 (9.4%) in CCSD(T). On the 3 that burn ligands, the mean absolute error was 1.68 eV (2.7% of the mean size) in ωB97M-V, 1.68 (2.7%) in ωB97M(2) and 0.32 (2.1%) in CCSD(T) (on the 1 that gave a value). No scored case had Rh or Ir. The double hybrid ωB97M(2) can break down on Ni and Co complexes: it gives 4.0 eV for Ni(CO)4 → Ni + 4 CO, over twice CCSD(T)'s 1.9. No scored case had Co.", "enthalpy_at_25_°C_eV": {"ωB97M-V": 3.35, "ωB97M(2)": 3.43}}}, "doses": [{"dose": "NiCl2", "sum": "5/6 NiAl3(s) + 1/2 [NiCl2]2(g) → 11/6 NiAl(s) + 2/3 AlCl3(g)", "steps": [{"step": "[NiCl2]2(g) → 2 NiCl2*", "times": "1/2", "rev-vdW-DF2": [-9.94, 0.0, 3.5, 2.4, 1.1], "r²SCAN+rVV10": [0.0], "optB88-vdW": [-10.05, 0.0, 3.4, 2.2, 0.9], "RPBE": [-8.45, 0.0, 0.0, -1.1, -2.0]}, {"step": "NiCl2* → NiCl* + Cl*", "rev-vdW-DF2": [-0.26, 0.12, 11.2, 11.5, 11.6], "r²SCAN+rVV10": [-0.16, 0.2, 10.4, 10.8, 11.0], "optB88-vdW": [-0.26, 0.1, 11.4, 11.6, 11.7], "RPBE": [-0.29, 0.12, 11.3, 11.5, 11.6], "bonds_at_the_saddle": "Ni–Cl 2.96 Å", "log10_prefactor": 12.5}, {"step": "NiCl* → Ni* + Cl*", "rev-vdW-DF2": [0.13, 0.33, 9.1, 9.7, 10.1], "r²SCAN+rVV10": [0.29, 0.45, 7.8, 8.6, 9.2], "optB88-vdW": [0.11, 0.31, 9.3, 9.8, 10.3], "RPBE": [0.12, 0.35, 8.9, 9.5, 10.0], "bonds_at_the_saddle": "Ni–Cl 3.02 Å", "log10_prefactor": 12.6}, {"step": "Ni* → Ni(s)", "reaction_energy_eV": {"rev-vdW-DF2": 0.06, "r²SCAN+rVV10": -0.2, "optB88-vdW": 0.13, "RPBE": 0.2}}, {"step": "AlCl3* → AlCl3(g)", "times": "2/3", "rev-vdW-DF2": [2.56, 2.56, -10.1, -5.6, -2.4], "r²SCAN+rVV10": [2.66, 2.66, -11.2, -6.4, -3.1], "optB88-vdW": [2.65, 2.65, -11.0, -6.3, -3.0], "RPBE": [1.81, 1.81, -2.1, 1.0, 3.2], "log10_prefactor": 17.0}, {"step": "AlCl2* + Cl* → AlCl3*", "times": "2/3", "rev-vdW-DF2": [-0.09, 0.39, 8.5, 9.3, 9.8], "r²SCAN+rVV10": [-0.19, 0.34, 9.1, 9.7, 10.1], "optB88-vdW": [-0.11, 0.39, 8.5, 9.2, 9.7], "RPBE": [0.02, 0.47, 7.6, 8.5, 9.1], "bonds_at_the_saddle": "Al–Cl 3.31 Å", "log10_prefactor": 12.6}, {"step": "1/2 NiAl3(s) → 1/2 NiAl(s) + Al*", "times": "11/3", "reaction_energy_eV": {"rev-vdW-DF2": 0.09, "r²SCAN+rVV10": 0.14, "optB88-vdW": 0.04, "RPBE": 0.05}}, {"step": "1/3 Ni(s) + Al* → 1/3 NiAl3(s)", "times": "3", "reaction_energy_eV": {"rev-vdW-DF2": -0.47, "r²SCAN+rVV10": -0.54, "optB88-vdW": -0.41, "RPBE": -0.43}}, {"step": "Al* + Cl* → AlCl*", "times": "2/3", "rev-vdW-DF2": [0.33, 0.74, 5.0, 6.4, 7.4], "r²SCAN+rVV10": [0.34, 0.87, 3.7, 5.3, 6.4], "optB88-vdW": [0.32, 0.72, 5.3, 6.6, 7.5], "RPBE": [0.12, 0.81, 4.3, 5.8, 6.8], "bonds_at_the_saddle": "Al–Cl 3.09 Å", "log10_prefactor": 12.9}, {"step": "AlCl* + Cl* → AlCl2*", "times": "2/3", "rev-vdW-DF2": [0.5, 0.68, 5.2, 6.4, 7.3], "r²SCAN+rVV10": [0.6, 0.69, 5.0, 6.3, 7.2], "optB88-vdW": [0.46, 0.66, 5.3, 6.6, 7.4], "RPBE": [0.63, 0.83, 3.5, 5.1, 6.2], "bonds_at_the_saddle": "Al–Cl 2.92 Å", "log10_prefactor": 12.4}]}, {"dose": "Al(CH3CH(CH2)CH3)3", "sum": "11/6 NiAl(s) + 11/3 Al(CH3CH(CH2)CH3)3(g) → 11/6 NiAl3(s) + 11 CH3C(CH2)CH3(g) + 11/2 H2(g)", "steps": [{"step": "Al(CH3CH(CH2)CH3)3(g) → Al(CH3CH(CH2)CH3)3*", "times": "11/3", "rev-vdW-DF2": [-1.48, 0.0, 4.8, 4.7, 4.7], "r²SCAN+rVV10": [-1.59, 0.0, 4.8, 4.7, 4.7], "optB88-vdW": [-1.57, 0.0, 4.8, 4.7, 4.7], "RPBE": [0.3, 0.3, -4.6, -3.9, -3.4]}, {"step": "Al(CH3CH(CH2)CH3)3* → Al(CH3CH(CH2)CH3)2* + CH3CH(CH2)CH3*", "times": "11/3", "rev-vdW-DF2": [-0.86, 0.03, 12.5, 12.5, 12.5], "r²SCAN+rVV10": [-0.91, 0.06, 12.1, 12.3, 12.3], "optB88-vdW": [-0.84, 0.03, 12.5, 12.5, 12.6], "RPBE": [-1.04, 0.01, 12.7, 12.7, 12.7], "bonds_at_the_saddle": "Al–C 2.47 Å", "log10_prefactor": 12.8}, {"step": "Al(CH3CH(CH2)CH3)2* → Al(CH3CH(CH2)CH3)* + CH3CH(CH2)CH3*", "times": "11/3", "rev-vdW-DF2": [-0.65, 0.12, 11.0, 11.2, 11.4], "r²SCAN+rVV10": [-0.63, 0.15, 10.7, 11.0, 11.2], "optB88-vdW": [-0.69, 0.11, 11.1, 11.3, 11.5], "RPBE": [-0.82, 0.0, 12.4, 12.4, 12.4], "bonds_at_the_saddle": "Al–C 2.50 Å", "log10_prefactor": 12.3}, {"step": "Al(CH3CH(CH2)CH3)* → Al* + CH3CH(CH2)CH3*", "times": "11/3", "rev-vdW-DF2": [-0.24, 0.86, 3.9, 5.4, 6.6], "r²SCAN+rVV10": [-0.2, 0.96, 2.8, 4.6, 5.8], "optB88-vdW": [-0.24, 0.92, 3.2, 4.9, 6.1], "RPBE": [-0.1, 1.02, 2.2, 4.1, 5.4], "bonds_at_the_saddle": "Al–C 2.48 Å", "log10_prefactor": 13.0}, {"step": "CH3CH(CH2)CH3* → CH3C(CH2)CH3* + H*", "times": "11", "rev-vdW-DF2": [-0.17, 0.89, 4.6, 6.1, 7.2], "r²SCAN+rVV10": [-0.14, 0.95, 4.0, 5.6, 6.7], "optB88-vdW": [-0.22, 0.88, 4.8, 6.2, 7.3], "RPBE": [-0.02, 0.94, 4.1, 5.7, 6.8], "bonds_at_the_saddle": "C–H 2.06 Å", "log10_prefactor": 14.0}, {"step": "CH3C(CH2)CH3* → CH3C(CH2)CH3(g)", "times": "11", "rev-vdW-DF2": [1.48, 1.48, 2.0, 4.7, 6.6], "r²SCAN+rVV10": [1.55, 1.55, 1.3, 4.1, 6.1], "optB88-vdW": [1.56, 1.56, 1.3, 4.1, 6.0], "RPBE": [0.64, 0.64, 11.0, 12.1, 12.9], "log10_prefactor": 17.8}, {"step": "1/2 NiAl(s) + Al* → 1/2 NiAl3(s)", "times": "11/3", "reaction_energy_eV": {"rev-vdW-DF2": -0.09, "r²SCAN+rVV10": -0.14, "optB88-vdW": -0.04, "RPBE": -0.05}}, {"step": "2 H* → H2*", "times": "11/2", "rev-vdW-DF2": [0.8, 1.05, 2.4, 4.2, 5.6], "r²SCAN+rVV10": [0.92, 1.19, 0.9, 3.0, 4.5], "optB88-vdW": [0.87, 1.13, 1.5, 3.5, 5.0], "RPBE": [0.73, 1.05, 2.3, 4.2, 5.6], "bonds_at_the_saddle": "H–H 0.92 Å", "log10_prefactor": 13.4}, {"step": "H2* → H2(g)", "times": "11/2", "rev-vdW-DF2": [0.05, 0.05, 11.5, 11.4, 11.3], "r²SCAN+rVV10": [0.05, 0.05, 11.5, 11.4, 11.3], "optB88-vdW": [0.06, 0.06, 11.3, 11.3, 11.2], "RPBE": [-0.01, 0.0, 12.1, 11.9, 11.8], "log10_prefactor": 11.8}]}]}, "competing_reactions": {"fastest_steps_of_each_reactant_and_ligand": {"NiCl2*": [{"step": "NiCl2* → NiCl* + Cl*", "values": "as above"}, {"step": "Al(CH3CH(CH2)CH3)3* + NiCl2* → Al(CH3CH(CH2)CH3)3Cl* + NiCl*", "note": "Its top isn't a converged saddle, but is held where a learned potential's was.", "rev-vdW-DF2": [-0.06, 0.53, 6.7, 7.7, 8.4], "r²SCAN+rVV10": [0.06, 0.66, 5.3, 6.5, 7.4], "optB88-vdW": [-0.16, 0.52, 6.8, 7.7, 8.5], "RPBE": [-0.35, 0.67, 5.2, 6.5, 7.4], "log10_prefactor": 12.3}, {"step": "NiCl2* + Al* → AlCl* + NiCl*", "note": "Its top is the highest of several saddles.", "rev-vdW-DF2": [0.08, 0.78, 4.4, 5.8, 6.9], "r²SCAN+rVV10": [0.18, 0.93, 2.8, 4.5, 5.8], "optB88-vdW": [0.07, 0.77, 4.5, 5.9, 6.9], "RPBE": [-0.17, 0.84, 3.7, 5.3, 6.4], "bonds_at_the_saddle": "Ni–Cl 2.16 Å, Cl–Al 3.46 Å", "log10_prefactor": 12.7}, {"step": "NiCl2* → NiCl2(g)", "rev-vdW-DF2": [5.51, 5.51, -41.1, -31.1, -24.0], "r²SCAN+rVV10": [5.36, 5.36, -39.6, -29.8, -22.9], "optB88-vdW": [5.55, 5.55, -41.6, -31.4, -24.3], "RPBE": [4.56, 4.56, -31.0, -22.7, -16.9], "log10_prefactor": 17.4}], "Al(CH3CH(CH2)CH3)3*": [{"step": "Al(CH3CH(CH2)CH3)3* → Al(CH3CH(CH2)CH3)2* + CH3CH(CH2)CH3*", "values": "as above"}, {"step": "Al(CH3CH(CH2)CH3)3* + NiCl2* → Al(CH3CH(CH2)CH3)3Cl* + NiCl*", "values": "as above"}, {"step": "Al(CH3CH(CH2)CH3)3* → Al(CH3CH(CH2)CH3)3(g)", "rev-vdW-DF2": [1.48, 1.48, 3.4, 6.1, 7.9], "r²SCAN+rVV10": [1.59, 1.59, 2.2, 5.1, 7.1], "optB88-vdW": [1.57, 1.57, 2.4, 5.3, 7.2], "RPBE": [-0.3, 0.0, 13.0, 13.1, 13.1], "log10_prefactor": 19.1}], "CH3CH(CH2)CH3*": [{"step": "CH3CH(CH2)CH3* → CH3C(CH2)CH3* + H*", "values": "as above"}]}, "the_precursor_alone": {"about": "One dose and purge of the precursor on the clean face at 400 °C, in rev-vdW-DF2's simulation.", "gases_given_off_less_taken_up_per_nm2": {"NiCl2(g)": -31, "Cl2(g)": 16, "AlCl3(g)": 5.8, "[NiCl2]2(g)": -0.11}, "left_on_each_nm2": {"Ni*": 12, "NiCl2*": 3.7, "AlCl3*": 1.8, "Cl*": 0.48}, "doubt": "For its gases to leave at 400 °C, the model's crowding has to weaken their binding: Cl2's by at least 3.7 eV. On a real face they may stay, or react in another way.", "one_of_its_routes": "NiCl2(g) → Ni(s) + Cl2(g)", "steps": [{"step": "NiCl2(g) → NiCl2*", "rev-vdW-DF2": [-5.51, 0.0, 3.4, 3.8, 3.8], "r²SCAN+rVV10": [-5.36, 0.0, 3.2, 3.8, 3.8], "optB88-vdW": [-5.55, 0.0, 3.5, 3.8, 3.8], "RPBE": [-4.56, 0.0, 3.9, 3.8, 3.8]}, {"step": "NiCl2* → NiCl* + Cl*", "values": "as above"}, {"step": "NiCl* → Ni* + Cl*", "values": "as above"}, {"step": "2 Cl* → Cl2(g)", "note": "No minimum was found for Cl2*, whose pieces stand for it.", "rev-vdW-DF2": [5.87, 5.87, -46.6, -35.9, -28.3], "r²SCAN+rVV10": [6.28, 6.28, -51.1, -39.5, -31.5], "optB88-vdW": [5.97, 5.97, -47.7, -36.8, -29.1], "RPBE": [5.38, 5.38, -41.5, -31.6, -24.7], "log10_prefactor": 15.7}, {"step": "Ni* → Ni(s)", "values": "as above"}]}, "by_thermodynamics": {"about": "Each reactant's most favourable overall reaction by itself or with the film, whatever its rate, among the calculated solids and this network's gases, by rev-vdW-DF2's free energy at 300 °C.", "NiCl2": {"reaction": "5/3 Ni2Al3(s) + NiCl2(g) → 2/3 AlCl3(s) + 13/3 NiAl(s)", "electronic energy, and free energy at 200, 300 and 400 °C with each gas at 1 bar, in eV": {"rev-vdW-DF2": [-4.76, -3.83, -3.65, -3.47], "r²SCAN+rVV10": [-4.65, -3.72, -3.53, -3.35], "optB88-vdW": [-4.7, -3.77, -3.58, -3.4], "RPBE": [-3.49, -2.56, -2.38, -2.2]}, "agreement": "The functionals agree on the sign at 300 °C, where they differ by up to 1.27 eV, or 39% of its mean size."}, "Al(CH3CH(CH2)CH3)3": {"reaction": "Al(CH3CH(CH2)CH3)3(g) → 1/4 Al4C3(s) + 9/2 C(s) + 27/4 CH4(g)", "electronic energy, and free energy at 200, 300 and 400 °C with each gas at 1 bar, in eV": {"rev-vdW-DF2": [-2.94, -6.81, -7.52, -8.21], "r²SCAN+rVV10": [-3.08, -6.95, -7.65, -8.34], "optB88-vdW": [-2.96, -6.83, -7.54, -8.23], "RPBE": [-3.07, -6.94, -7.64, -8.34]}, "agreement": "The functionals agree on the sign at 300 °C, where they differ by up to 0.13 eV, or 2% of its mean size."}}, "decomposition_in_the_gas": {"method": "Single points in Gaussian bases in our DFT code, on PBE0-D3(BJ) structures, for the single steps that a search with the learned potential OrbMol-v2 found likeliest. Saddles have transition-state theory's rates, and bonds that break without one a ceiling, from rejoining at every collision. The rates are for 10 Pa of the vapour in 100 Pa of N2, and are forward ones alone, so less is lost where the products rejoin. Surfaces, chains and routes of several steps aren't counted, and can be far faster. Against 5 measured rates of silanes' and aluminium alkyls' eliminations at high pressure, the rates were off by a mean factor of 18.1 in ωB97M-V, 19.8 in PBE0-D3(BJ) and 86.0 in r²SCAN-D4. As free-energy barriers, in ωB97M-V, 8 differences between them of over 0.2 eV (0.68 on average) were 29% off, and 100% had the right sign. So ωB97M-V missed our pass mark (tenfold, with differences under 50% off and 85% right in sign). No transition metal's rate was checked, nor the slowing at low pressure. These rates aren't in the simulation.", "NiCl2": {"fastest_at_400_°C": "NiCl2 → NiCl + Cl", "doubts": ["These are the rates of the route through single NiCl2 alone, and neither the vapour's rate nor a ceiling on it: at 300 °C it's mostly oligomers, which may decompose far faster by themselves."], "log10 of the calculated channels' forward rate per second at 200, 300 and 400 °C": {"ωB97M-V": [-29.8, -21.9, -16.8], "PBE0-D3(BJ)": [-31.4, -23.2, -17.9], "r²SCAN-D4": [-35.1, -26.2, -20.6], "ωB97M(2)": [-28.6, -20.9, -16.0], "CCSD(T)": [-32.5, -24.1, -18.7]}, "notes_on_the_results": {"doubts": ["The splitting of Ni2Cl4 isn't counted as decomposition. In ωB97M-V, under 0.1% of the formula units in 10 Pa are single NiCl2 at 100 °C, and 96.7% at 400 °C. The total lacks their reactions with each other, and the oligomers' own channels."]}}, "Al(CH3CH(CH2)CH3)3": {"fastest_at_400_°C": "Al(CH3CH(CH2)CH3)3 → AlH(CH3CH(CH2)CH3)2 + CH3C(CH2)CH3", "doubts": ["Some of these results are doubtful; see the notes after them."], "log10 of the calculated channels' forward rate per second at 200, 300 and 400 °C": {"ωB97M-V": [5.1], "PBE0-D3(BJ)": [2.2, 4.3, 5.7], "r²SCAN-D4": [5.4, 6.4], "ωB97M(2)": [1.1, 3.3, 4.9], "CCSD(T)": [1.1, 3.3, 4.9]}, "notes_on_the_results": {"doubts": ["This molecule is one of the check's. At 140 °C and high pressure, ωB97M-V's rate for single molecules is 280 times too fast."]}}}}, "simulated_growth": {"about": "Simulated every 25 °C. Growth is the metal's atoms a nm² in the last cycle, and counts from 0.15. It's unlimited, as in chemical vapour deposition, if it's over 30 or if a dose of the precursor by itself still deposits over a quarter as much after 200 to 1,900 s of it, on the shared steps, which lack any traps or routes that this cycle's add. That deposit may then still be changing, by tenfold or more. What one reactant deposits otherwise is named at about that share, and etching is a net loss of the metal. Such rates assume an endless supply of gas. Self-limited growth needn't be saturated, since the cycle may clear the residues that stop a reactant by itself. A window is where growth is self-limited, the metal's share of the deposit is within 9 at.% of the film's, the precursor doesn't go on depositing with its residues, and no foreign solid is named. One is named only if it's favoured at the end of every dose (in unlimited growth, of the precursor's), among the elements and the incomplete set of compounds, nearly all binary, that were calculated. The face also has to hold over one atom a nm² of each of its foreign elements, even if only in whole ligands, so a solid may be favoured within a window too. Of several, the one that gains most for each of its atoms is named, though another may be more stable. All four functionals put every checked deposition from a halide, a carbonyl or RuO4 too far uphill, by about half of its enthalpy's mean size, so a lack of growth, or etching, may be false even where they agree.", "doubt": "For this halide the functionals may err downhill. rev-vdW-DF2's enthalpy of NiCl2(g) → Ni(s) + Cl2(g) at 25 °C is 0.29 eV, 63% under CCSD(T)'s 0.78 (which uses the metal's measured sublimation), and optB88-vdW's is near it. So their growth, above all by the precursor alone, may be false or begin too cold. Any metal from the precursor by itself grows at this compound face's rates, though it would soon cover the face, so such growth may be false. AlCl leaves as fast as its vapour pressure in the model allows at 175 °C in optB88-vdW. That rate is an upper bound, and the pressure can be several powers of ten off, so any etching, onset or end of growth there is unsure. In rev-vdW-DF2 NiCl2's dose is over 10,000 times its vapour pressure at 50 to 275 °C, so it would probably just condense there. The model doesn't let it, so any growth there may be false. In rev-vdW-DF2 at 150 to 400 °C a dose converts or removes nearly all of the main solid in the one layer within reach, so with a deeper reach it might go on.", "rev-vdW-DF2": {"outcomes": {"50 °C": "no growth of Ni2Al3, with solid AlCl3 favoured; the co-reactant by itself, from the clean face, goes on depositing its own metal", "75 to 125 °C": "no growth of Ni2Al3; the co-reactant by itself, from the clean face, goes on depositing its own metal", "150 to 275 °C": "the cycles deposit an excess of the co-reactant's metal, off the film's composition, with solid Al4C3 favoured; a dose converts or removes nearly all of the main solid within reach, so the amounts may depend on that assumed depth; the co-reactant by itself, from the clean face, goes on depositing its own metal", "300 to 650 °C": "unlimited growth, off the film's composition, with solid C favoured; a dose converts or removes nearly all of the main solid within reach, so the amounts may depend on that assumed depth; the co-reactant by itself, from the clean face, goes on depositing its own metal"}, "°C": [100, 150, 200, 250, 300, 350, 400], "Ni in a cycle": [0, 16, 19, 19, 32, 40, 50], "Al in a cycle": [0, 1800, 28000, 130000, 530000, 1600000, 900000], "Ni from the precursor alone": [0, 0.0065, 0.22, 0.39, 0.94, 7.4, 15], "atoms from Al(CH3CH(CH2)CH3)3 alone, in one dose after a long exposure of the clean face": [84, 1900, 28000, 57000, 55000, 170000, 460000], "still_changing_in_the_last_cycle": "125 to 275 °C", "at_125_°C_where_the_cycles_give_no_growth": {"left_on_each_nm2": {"NiCl2*": 5.1, "Ni*": 4.2, "AlCl3*": 3.3}, "most_limiting_step": "NiCl* → Ni* + Cl*, in the dose and purge of Al(CH3CH(CH2)CH3)3. Its barrier on the bare face is 0.33 eV. Made ten times faster both ways, it raises the growth a few cycles later from 0.0022 to 0.0064, the most of 8 tried that pile up no residue. Over the last 20 of 200 more cycles the mean growth is 0.0011 with that haste, and 0.00019 without. It makes a bare adatom, which real growth may not need."}}, "r²SCAN+rVV10": {"outcomes": {"50 °C": "no growth of Ni2Al3, with solid AlCl3 favoured; the co-reactant by itself, from the clean face, goes on depositing its own metal", "75 °C": "no growth of Ni2Al3; the co-reactant by itself, from the clean face, goes on depositing its own metal", "100 to 150 °C": "no growth of Ni2Al3, with solid NiCl2 favoured; the co-reactant by itself, from the clean face, goes on depositing its own metal", "175 to 400 °C": "the cycles deposit an excess of the co-reactant's metal, off the film's composition, with solid Al4C3 favoured; a dose converts or removes nearly all of the main solid within reach, so the amounts may depend on that assumed depth; the co-reactant by itself, from the clean face, goes on depositing its own metal", "425 to 650 °C": "unlimited growth, off the film's composition, with solid C favoured; a dose converts or removes nearly all of the main solid within reach, so the amounts may depend on that assumed depth; the co-reactant by itself, from the clean face, goes on depositing its own metal"}, "°C": [100, 150, 200, 250, 300, 350, 400], "Ni in a cycle": [0, 0.0067, 13, 16, 19, 26, 30], "Al in a cycle": [0, -0.0052, 5600, 52000, 680000, 2000000], "Ni from the precursor alone": [0, 0, -0.029, -0.013, 0.01, 0, 0], "atoms from Al(CH3CH(CH2)CH3)3 alone, in one dose after a long exposure of the clean face": [21, 340, 5700, 55000, 66000, 97000, 320000], "still_changing_in_the_last_cycle": "275 to 325 °C", "at_150_°C_where_the_cycles_give_no_growth": {"left_on_each_nm2": {"NiCl2*": 4.8, "AlCl3*": 1.9, "Al(CH3CH(CH2)CH3)3Cl*": 0.65, "Ni*": 0.081}, "most_limiting_step": "The face is still slowly filling with Cl, of which the doses remove less than they bring."}}, "optB88-vdW": {"outcomes": {"50 °C": "no growth of Ni2Al3, with solid AlCl3 favoured; the co-reactant by itself, from the clean face, goes on depositing its own metal", "75 to 125 °C": "no growth of Ni2Al3; the co-reactant by itself, from the clean face, goes on depositing its own metal", "150 to 300 °C": "the cycles deposit an excess of the co-reactant's metal, off the film's composition, with solid Al4C3 favoured; a dose converts or removes nearly all of the main solid within reach, so the amounts may depend on that assumed depth; the co-reactant by itself, from the clean face, goes on depositing its own metal", "325 to 650 °C": "unlimited growth, off the film's composition, with solid C favoured; a dose converts or removes nearly all of the main solid within reach, so the amounts may depend on that assumed depth; the co-reactant by itself, from the clean face, goes on depositing its own metal"}, "°C": [100, 150, 200, 250, 300, 350, 400], "Ni in a cycle": [0, 12, 16, 16, 30, 32, 34], "Al in a cycle": [0, 970, 13000, 36000, 210000, 470000, 230000], "Ni from the precursor alone": [0, -0.028, 0.057, 0.1, 0.33, 2.3], "atoms from Al(CH3CH(CH2)CH3)3 alone, in one dose after a long exposure of the clean face": [52, 1000, 13000, 3600, 24000, 69000, 210000], "still_changing_in_the_last_cycle": "125 and 225 to 250 °C", "at_125_°C_where_the_cycles_give_no_growth": {"left_on_each_nm2": {"NiCl2*": 3.8, "AlCl3*": 3.4, "Ni*": 3.2, "tmm*": 1.3}}}, "RPBE": {"outcomes": {"50 °C": "no growth of Ni2Al3, with solid AlCl3 favoured", "75 to 575 °C": "no growth of Ni2Al3", "600 to 650 °C": "unlimited growth, off the film's composition"}, "°C": [100, 150, 200, 250, 300, 350, 400], "Ni in a cycle": [0, 0, 0.0066, 0, 0, 0, 0], "Al in a cycle": [-0.0051, 0, 0, 0, 0, 0, 0], "Ni from the precursor alone": [-0.011, 0, 0, 0, 0, 0, 0], "still_changing_in_the_last_cycle": "125 and 225 °C", "at_400_°C_where_the_cycles_give_no_growth": {"left_on_each_nm2": {"Ni*": 12, "NiCl*": 0.081}, "most_limiting_step": "Al* + Cl* → AlCl*, in the dose and purge of Al(CH3CH(CH2)CH3)3. Its barrier on the bare face is 0.81 eV. Made ten times faster both ways, it raises the growth a few cycles later from 0.0038 to 0.024, the most of 6 tried that pile up no residue. Over the last 20 of 200 more cycles the mean growth is 0.017 with that haste, and 0.0032 without."}}, "rev-vdW-DF2, if every adsorbate crowds every other": {"50 °C": "no growth of Ni2Al3, with solid AlCl3 favoured", "75 to 175 °C": "no growth of Ni2Al3; the co-reactant by itself, from the clean face, goes on depositing its own metal", "200 to 300 °C": "unlimited growth, off the film's composition, with solid NiCl2 favoured; the co-reactant by itself, from the clean face, goes on depositing its own metal", "325 to 350 °C": "unlimited growth, off the film's composition", "375 to 650 °C": "unlimited growth, off the film's composition; the co-reactant by itself, from the clean face, goes on depositing its own metal"}, "rev-vdW-DF2, if a metal atom can join or leave the film with one halogen, as at a kink": {"50 °C": "no growth of Ni2Al3, with solid AlCl3 favoured; the co-reactant by itself, from the clean face, goes on depositing its own metal", "75 to 125 °C": "no growth of Ni2Al3; the co-reactant by itself, from the clean face, goes on depositing its own metal", "150 °C": "no growth of Ni2Al3, with solid C favoured; the co-reactant by itself, from the clean face, goes on depositing its own metal", "175 to 275 °C": "the cycles deposit an excess of the co-reactant's metal, off the film's composition, with solid Al4C3 favoured; a dose converts or removes nearly all of the main solid within reach, so the amounts may depend on that assumed depth; the co-reactant by itself, from the clean face, goes on depositing its own metal", "300 to 650 °C": "unlimited growth, off the film's composition, with solid C favoured; a dose converts or removes nearly all of the main solid within reach, so the amounts may depend on that assumed depth; the co-reactant by itself, from the clean face, goes on depositing its own metal"}}, "one_simulated_cycle": {"about": "Cycle 100 of rev-vdW-DF2's simulation at 150 °C, on each nm². Only the largest amounts are given.", "doses": [{"dose": "NiCl2", "gases_given_off_less_taken_up": {"[NiCl2]2(g)": -7.5, "AlCl3(g)": 6.5, "NiCl2(g)": -0.5, "H2(g)": 0.033}, "left_after_its_purge": {"AlCl3*": 3.4, "tmm*": 3.2, "Cl*": 1.2}, "change_in_solids": {"Al(s)": -14, "NiAl(s)": 11, "Ni2Al3(s)": 1.0, "Ni3Al4(s)": 0.74, "NiAl3(s)": -0.12}}, {"dose": "Al(CH3CH(CH2)CH3)3", "gases_given_off_less_taken_up": {"CH3C(CH2)CH3(g)": 5600, "H2(g)": 2800, "Al(CH3CH(CH2)CH3)3(g)": -1900, "Al(CH3CH(CH2)CH3)2Cl(g)": 11, "Al(CH3CH(CH2)CH3)Cl2(g)": 0.065, "CH3CH(CH3)CH3(g)": 0.008}, "left_after_its_purge": {"Al*": 12, "tmm*": 3.2, "H*": 0.11}, "change_in_solids": {"Al(s)": 1800, "NiAl3(s)": 16, "NiAl(s)": -11, "Ni2Al3(s)": -1.0, "Ni3Al4(s)": -0.73}}], "atoms_still_piling_up_in_each_cycle": {"H": 0.015, "C": 0.0097}}, "simulated_window_up_to_400_°C": {"rev-vdW-DF2": "none", "r²SCAN+rVV10": "none", "optB88-vdW": "none", "RPBE": "none", "agreement": "No functional has one.", "rev-vdW-DF2, if every adsorbate crowds every other": "none", "rev-vdW-DF2, if a metal atom can join or leave the film with one halogen, as at a kink": "none"}}